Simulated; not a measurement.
{"formula": "Cs2PuI2Br4", "space_group": "I4/mmm", "property": "refractive index and optical absorption", "method": {"name": "r²SCAN+rVV10 by independent particles, moved to HSE06's gap, without excitons, local fields, phonons or spin–orbit coupling", "program": "dft", "known_error": "We have no test on magnets, and in our tests on 54 other crystals with direct gaps over 1.2 eV, it missed the refractive index measured below the gap by 3% on average."}, "notes": ["Spin–orbit coupling, which is left out, splits a partly filled f shell, and may change the gap and this spectrum markedly.", "The onsets share the error of HSE06's gap. We have no test on such magnets, and in our tests on four magnetic dioxides of actinides HSE06 missed the measured gap by 0.3 eV on average.", "The remaining notes are on the crystal's structure and ground state.", "A partly filled 5f shell has several states in r²SCAN, and a calculation can end in one that is up to 0.1 eV per atom above the lowest, with another gap and another ranking of the magnetic orders.", "r²SCAN puts the filled 5f levels of plutonium too high and the empty ones too low, so the real gap may be much wider than r²SCAN's, as it was by 1.5 to 2 eV in our tests of three dioxides.", "With spin–orbit coupling a gap in r²SCAN+rVV10 is usually too narrow, so it needn't be nearer the real one than the gap without.", "r²SCAN+rVV10 can choose the wrong magnetic order, or give one to a crystal that really has none."], "caution": "Some of these results are doubtful; see the notes after them.", "values": {"refractive_index_at_long_wavelengths": 1.96, "electronic_permittivity": 3.85, "refractive_index_at_589_nm": 2.13, "refractive_index_at_589_nm_by_polarisation": {"across c": 2.08, "along c": 2.24}, "birefringence_at_long_wavelengths": 0.093, "birefringence_at_589_nm": 0.156, "abbe_number": null, "onset_of_direct_absorption_at_1_per_μm_eV": 2.24, "onset_above_band_gap_eV": 0.46, "onset_of_direct_absorption_at_10_per_μm_eV": 2.81, "direct_absorption_at_589_nm_per_μm": 0, "efficiency_of_an_ideal_solar_cell_0.5_μm_thick_by_direct_absorption_percent": 13.1}, "structure": {"cell": {"a": 7.966, "c": 11.219}, "sites": [["Cs", "4d", 0, 0.5, 0.25], ["Pu", "2a", 0, 0, 0], ["I", "4e", 0, 0, 0.2655], ["Br", "8h", 0.2438, 0.2438, 0]], "relaxed_in": "r²SCAN+rVV10", "starting_structure": "a calculated one from the Alexandria database"}, "ground_state": {"method": "r²SCAN+rVV10", "program": "dft", "energy_above_hull_meV_per_atom": 24, "magnetic_order": "antiferromagnetic"}, "notes_on_the_results": {"notes": ["Every transition is moved up by 1.07 eV, which makes the least direct gap 1.84 eV, as in HSE06. The band gap in HSE06 is 1.78 eV, and without phonons nothing is absorbed between the two.", "The transition across r²SCAN+rVV10's least direct gap is forbidden or nearly so: its Kane energy 2|p|²/m is under 0.01 eV. No transition at that point up to 3.0 eV higher has a mean Kane energy of 1 eV.", "Direct absorption that is under 1 per μm, but can still matter in a thick piece, begins at the least direct gap of 1.84 eV.", "The polarisations' onsets lie close together: their spread, from where one reaches 1 per μm to where all do, is 0.04 eV.", "Up to 9 eV, the mean ε₂, smoothed by 0.1 eV, has 5 peaks, of which the lowest in energy and the most prominent are 2.4 at 2.9 eV, 3.5 at 5.6 eV, 2.9 at 7.1 eV and 4.7 at 8.4 eV.", "The mean index rises by 0.1793 from 656 to 486 nm, for an Abbe number of 6.3, which doesn't count, since the crystal absorbs at or near those wavelengths.", "Sunlight (AM1.5G) offers 20.2 mA/cm² above the band gap of 1.78 eV, of which a film 500 nm thick on a mirror, with no reflection at its front, absorbs 9.8 by direct transitions. With only the radiative loss of a perfect absorber with that gap, a film's efficiency would be 13.1%. That is as uncertain as the absorption near the edge.", "The shift exceeds the gap that it corrects, so the strength of the absorption near the edge is uncertain. Where that absorption is strong, the index is uncertain too, even at long wavelengths. In a magnet one shift for all transitions is crude, and those within an ion's own shell, which colour many such crystals, are missing. With Pu, spin–orbit coupling could lower the edge by anything from almost nothing to about 1.2 eV, and no value from this spectrum is corrected for that. If p, d or f levels of Pu and I form a band edge, spin–orbit coupling mixes them, which can brighten a weak or forbidden transition, though not one that parity forbids. r²SCAN+rVV10 misplaces the f levels of Pu, so the transitions from or to them are unreliable.", "The remaining notes are on the crystal's structure and ground state.", "The ground state's moments on plutonium are the spins alone, without the orbital moments that spin–orbit coupling brings. The real moments on plutonium, and their order, may be quite different, or they may vanish."]}, "run_times": {"this_property": ["HSE06 single point with band energies, 2 runs (18 atoms, 18 k-points, bands at 5 k-points, spin-polarised): 4.6 to 5.5 min each on 32 vCPUs.", "PBEsol+U single point, 2 runs (18 atoms, 4 k-points, spin-polarised): 19 to 33 s each on 4 vCPUs (Intel Xeon).", "PBEsol+U search for the lowest filling of the orbitals (18 atoms, 4 k-points, spin-polarised, light settings): 2.2 min on 4 vCPUs (Intel Xeon).", "r²SCAN+rVV10 single point with independent-particle optics, 2 runs (18 atoms, 64 k-points, spin-polarised): 66 s (1 k-point for the optics, 56 empty bands) and 12 min (143 empty bands, k·p interpolation between the k-points) on 16 vCPUs.", "Together these used 8.9 vCPU-hours."]}}